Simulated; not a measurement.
{"formula": "Sr3CaAu", "space_group": "Cm", "property": "Mössbauer parameters", "of": {"nucleus": "197Au"}, "method": {"name": "r²SCAN", "program": "our DFT code", "known_error": "Those of linear gold(I) were 11 to 38% too small, and those of square-planar gold(III) up to 1.9 mm/s off, most of all where the measured one is near zero. These runs use our DFT code's usual PAW data, as the ground state did."}, "notes": ["The hyperfine field rests on the calculated magnetic order, leaves out its orbital and dipolar parts, which can be as large, and isn't given as a value. It has hardly been tested at this nucleus, and may be several times off.", "Spin–orbit coupling is left out, which can move the gradients at and beside Au. In our tests it moved some heavy elements' by next to nothing, and Bi's in Bi₂Se₃ by over half.", "The gradients are those of the magnetic state, whose order, uneven filling of the orbitals or slight distortion can give a site a gradient or an asymmetry that the structure's symmetry forbids.", "Where the asymmetry is near 1, the signs and Vzz's axis say little.", "The line was fitted to shifts from −1.47 to +2.45 mm/s, so one outside that range may be further off.", "The remaining notes are on the crystal's structure and ground state.", "r²SCAN can give a metal moments that are too large, or that the real one lacks, and can choose the wrong order."], "caution": "The crystal's structure or ground state is in some doubt; see the notes after the results.", "structure": {"cell": {"a": 13.967, "b": 4.213, "c": 16.278, "beta": 116.95}, "sites": [["Sr", "2a", 0, 0, 0], ["Sr", "2a", 0.0067, 0, 0.6164], ["Sr", "2a", 0.2124, 0, 0.4717], ["Sr", "2a", 0.3265, 0, 0.7416], ["Sr", "2a", 0.6687, 0, 0.8786], ["Sr", "2a", 0.6677, 0, 0.2428], ["Ca", "2a", 0.3505, 0, 0.1313], ["Ca", "2a", 0.46, 0, 0.3849], ["Au", "2a", 0.0026, 0, 0.2671], ["Au", "2a", 0.659, 0, 0.5887]], "relaxed_in": "r²SCAN", "starting_structure": "a calculated one from the Alexandria database"}, "values": {"sites": {"Au1": {"isomer_shift_mm_per_s": null, "quadrupole_splitting_mm_per_s": -0.82, "Vzz_1e21_V_per_m2": -6.9, "asymmetry": 0.89, "Vzz_axis": "at 46° to its shortest bond (to Ca)", "contact_hyperfine_field_T": null}, "Au2": {"isomer_shift_mm_per_s": null, "quadrupole_splitting_mm_per_s": 1.36, "Vzz_1e21_V_per_m2": 11.5, "asymmetry": 0.85, "Vzz_axis": "along b", "contact_hyperfine_field_T": null}}}, "ground_state": {"method": "r²SCAN", "program": "our DFT code", "energy_above_hull_meV_per_atom": null, "magnetic_order": "ferromagnetic", "kind_of_order_is_decided_in_this_method": false}, "repeats": [{"of": "a Mössbauer calculation", "report": ["Where the record gives no value, any figure that this repeat has for it isn't a value either.", "Mössbauer parameters of ¹⁹⁷Au, by VASP in r²SCAN, for the crystal at rest. Every atom is held where it was in our DFT code's calculation of the quadrupole splitting.", "Au1: quadrupole splitting −0.77 mm/s, from Vzz = −6.42 at 46° to its shortest bond (to Ca) and η = 0.93.", "Au2: quadrupole splitting +1.36 mm/s, from Vzz = +11.3 along b and η = 0.90.", "The isomer shift isn't repeated, since VASP gives no density at a nucleus.", "Vzz is in 10²¹ V/m², and the splitting is for Q = +547 mb.", "Spin–orbit coupling is left out, which can move the gradients at and beside Au.", "The number of sites follows from the structure, which the repeat holds, so it isn't checked.", "In our repeats of about 150 crystals, VASP's gradients of over 10²¹ V/m² at Os to Hg differed in size from those of our DFT code by a median 19%, and were the larger four times in five."]}], "notes_on_the_results": {"notes": ["The parameters are for atoms at rest. Velocities are for the γ ray of 77.3 keV. The splitting has the sign of eQVzz, for the ground level's tabulated quadrupole moment Q of +547 mb (Stone, IAEA, INDC(NDS)-0833, 2021). A site's number counts its element's sites in the structure's order.", "At Au1 the isomer shift comes out as +6.99 mm/s.", "At Au1 the calculation gives a contact hyperfine field of −10.9 T, counted as positive along the crystal's net spin moment.", "At Au2 the isomer shift comes out as +7.43 mm/s.", "At Au2 the calculation gives a contact hyperfine field of +39.0 T, counted as positive along the crystal's net spin moment.", "By Löwdin's projections in our DFT code, Au1's d orbitals hold 9.69 electrons, and dxy + dx²−y² − (dxz + dyz)/2 − dz² is 0.00, with z along the axis of Vzz; Au2's d orbitals hold 9.68 electrons, and dxy + dx²−y² − (dxz + dyz)/2 − dz² is 0.00, with z along the axis of Vzz. These counts move charge from anions to cations, so they compare only between sites with like neighbours, and to about 0.03 electron. A positive imbalance makes Vzz more positive, but uneven p orbitals, which aren't counted, often outweigh it.", "The isomer shift is against a source in Pt, from the density at the nucleus by a straight line that is fitted to the measured shifts of 12 sites. It misses those by nearly a fifth of their range, so the shift isn't given as a value.", "The remaining notes are on the crystal's structure and ground state.", "The crystal's relaxation moved far from the starting structure.", "The magnetic order is undecided, since no order with opposed spins was tried.", "We don't give the energy above the hull, which is in doubt."]}, "run_times": {"this_property": ["Our DFT code, r²SCAN single point with electric field gradients (10 atoms, 1,152 k-points, spin-polarised): 27 min on 16 vCPUs (Intel Xeon).", "Our DFT code, r²SCAN single point with electric field gradients on a coarser k-mesh as a check (10 atoms, 500 k-points, spin-polarised): 25 min on 16 vCPUs (Intel Xeon).", "Our DFT code, r²SCAN single point, 2 runs (10 atoms, 216 k-points, spin-polarised): 6.6 to 7.9 min each on 16 vCPUs (AMD EPYC).", "Together these used 18 vCPU-hours."]}}